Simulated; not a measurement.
{"formula": "Fe2Rh5Cu", "space_group": "I4/mmm", "property": "Bader charges", "method": {"name": "r²SCAN, with Bader's analysis of the density", "program": "our DFT code", "known_error": "In our tests on over 100 crystals, our DFT code's and VASP's mean charges of an element differed by 0.01 e in the median, and by about 0.3 e at most, in perchlorates, where our DFT code's match a calculation with all the electrons."}, "notes": ["Sites are numbered by element in the order of the structure's list, and are given only where an element's atoms differ by 0.05 e or more.", "A Bader charge is not an oxidation state: in a salt it's usually smaller, and in an alloy it also counts how the atoms share the space.", "Our own script averages the atoms' charges, and gives any maximum of the density on a bond between two like atoms of a non-metal or metalloid to those atoms.", "Electrons between the atoms, as in an electride, count as an atom's unless the density has a maximum there.", "The remaining notes are on the crystal's structure and ground state.", "r²SCAN puts the magnetic metals Cr, Fe and Co too low in energy beside many of their compounds, so one that has been made can seem unstable, most of all where that element is among its competing phases.", "r²SCAN can give a metal moments that are too large, or that the real one lacks, and can choose the wrong order."], "values": {"mean_charges_e": {"Fe": 0.75, "Rh": -0.32, "Cu": 0.11}, "charges_of_unlike_sites_e": {"Rh1": -0.28, "Rh2": -0.33}, "mean_basin_volumes_Å3": {"Fe": 10.1, "Rh": 15.0, "Cu": 11.2}}, "structure": {"cell": {"a": 5.372, "c": 7.381}, "sites": [["Fe", "4c", 0, 0.5, 0], ["Rh", "2a", 0, 0, 0], ["Rh", "8f", 0.25, 0.25, 0.25], ["Cu", "2b", 0, 0, 0.5]], "relaxed_in": "r²SCAN", "starting_structure": "a calculated one from the Alexandria database"}, "ground_state": {"method": "r²SCAN", "program": "our DFT code", "energy_above_hull_meV_per_atom": 75, "magnetic_order": "ferromagnetic"}, "run_times": {"this_property": ["Our DFT code, r²SCAN single point with Bader charges (8 atoms, 1,024 k-points, spin-polarised): 86 s on 4 vCPUs (AMD EPYC)."]}}